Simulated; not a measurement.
{"formula": "TlLuBeS3", "space_group": "Cmcm", "property": "band gap", "method": {"name": "HSE06, without phonons or spin–orbit coupling, but for the values that name the coupling", "program": "dft", "known_error": "In our tests on 56 compounds of Tl, Pb or Bi, HSE06 without spin–orbit coupling missed the measured gap by 0.5 eV on average, and was usually too wide."}, "notes": ["HSE06's band edges were sought on its k-mesh, at points where the ground state's bands lie at or near their edges, and where its own levels pointed to a narrower gap. So a place that symmetry doesn't fix is usually taken from those bands, and is only rough.", "The change that spin–orbit coupling makes to the gap is from HSE06 made self-consistent with it.", "In our tests on 16 gaps under 4 eV, HSE06 with the coupling was 0.2 eV narrower than measured on average, and it can be 1 eV narrower in an ionic crystal.", "Coordinates of k are in the reciprocal axes of the conventional cell."], "structure": {"cell": {"a": 3.772, "b": 14.336, "c": 10.195}, "sites": [["Tl", "4c", 0, 0.2533, 0.25], ["Lu", "4a", 0, 0, 0], ["Be", "4c", 0, 0.5387, 0.25], ["S", "4c", 0, 0.9487, 0.25], ["S", "8f", 0, 0.3823, 0.5776]], "relaxed_in": "r²SCAN", "starting_structure": "a calculated one from the Open Quantum Materials Database"}, "values": {"band_gap_eV": 3.04, "gap_type": "indirect", "valence_top_at": "zone-boundary point k = (0, 1, 0)", "conduction_bottom_at": "near k = (0.5, 0.5, 0.33)", "least_direct_gap_eV": 3.31, "least_direct_gap_at": "zone-boundary point k = (0, 1, 0)", "band_gap_with_spin_orbit_eV": 2.74, "least_direct_gap_with_spin_orbit_eV": 3.29}, "ground_state": {"method": "r²SCAN", "program": "dft", "energy_above_hull_meV_per_atom": 60, "band_gap_eV": 2.67, "band_gap_with_spin_orbit_eV": 2.34, "magnetic_order": "none"}, "run_times": {"this_property": ["HSE06 single point with band energies, 2 runs (12 atoms, bands at 2 k-points): 16 s (20 k-points) and 29 s (48 k-points) on 16 vCPUs (Intel Xeon).", "HSE06+SOC single point with band energies (12 atoms, 20 k-points, bands at 2 k-points): 1.9 min on 16 vCPUs (Intel Xeon).", "Together these used 42 vCPU-minutes."]}}